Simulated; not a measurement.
{"formula": "Ba2MgAg3Ga4", "space_group": "P-4m2", "property": "orbital make-up of the electronic states", "method": {"name": "r²SCAN, with Löwdin's projections of the states", "program": "our DFT code", "known_error": "In our tests on 61 crystals, our DFT code and VASP agreed within 0.05 eV on a centre and 1 point on a share nine times in ten, but another choice of orbitals often changes a share by 10 to 60% of itself, and typically moves a centre by 0.1 eV, or by 0.3 for an early metal's d and 0.7 for a metal's p."}, "notes": ["Our DFT code projects the states on free atoms' orbitals, made orthogonal by Löwdin's method, and our own script averages over energy, so counts and shares are approximate.", "A shell's centre is the mean energy of the middle 80% of its filled states, over all its element's atoms, and its marks are the means around their 10% and 90% points. Its count includes its share of the bonds, so a formally empty shell has one too.", "Energies are from the Fermi level, and states are counted down to −12 eV, or −17 for Ba 5p, Ga 4s and Ga 4p. A shell may have gaps between its marks, so its centre is a mean and needn't be a level. Weight in a distant band can pull a mark far out, and the centre too.", "Densities of states are of both spins, and are converged to about 5%, except beside narrow peaks and in dips. Those at the Fermi level are averaged over about 0.1 eV, so beside a steep edge they take in its tail.", "The rest of the states lies in shells that aren't named, such as most elements' outer s, or in no orbital, as between the atoms. Most metals' empty p shells aren't projected on, so their neighbours' counts and shares take in part of that weight.", "The empty d shell of Ba is projected on for the shares, and not for the counts.", "The d shell of Ba is wide enough to take in part of the neighbours' states, so its weight at the Fermi level can be too high.", "These states are calculated without spin–orbit coupling, which would split Ba 5p."], "values": {"filled_shells": {"Ba 5p": {"electrons_per_atom": 6.0, "centre_eV": -13.51, "lower_mark_eV": -13.6, "upper_mark_eV": -12.9}, "Ag 4d": {"electrons_per_atom": 9.8, "centre_eV": -5.02, "lower_mark_eV": -5.7, "upper_mark_eV": -4.3}, "Ga 4s": {"electrons_per_atom": 1.5, "centre_eV": -5.91, "lower_mark_eV": -7.7, "upper_mark_eV": -1.9}, "Ga 4p": {"electrons_per_atom": 2.7, "centre_eV": -1.92, "lower_mark_eV": -6.0, "upper_mark_eV": -0.2}}, "states_at_the_fermi_level_per_eV_per_atom": 0.64, "mean_states_per_eV_per_atom_in_ranges_from_the_fermi_level": {"−1.5 to 0 eV": 0.5, "−0.3 to 0 eV": 0.68, "0 to 0.3 eV": 0.56, "0 to 1.5 eV": 0.41}, "shares_at_the_fermi_level_percent": {"Ga 4p": 60, "Ba 5d": 25, "Ag 4d": 4, "Ga 4s": 3, "the rest": 8}, "states_at_the_fermi_level_per_eV_per_atom_of_its_element": {"Ba 5d": 0.79, "Ag 4d": 0.081, "Ga 4s": 0.05, "Ga 4p": 0.96}}, "structure": {"cell": {"a": 4.66, "c": 11.047}, "sites": [["Ba", "2g", 0, 0.5, 0.2566], ["Mg", "1a", 0, 0, 0], ["Ag", "1b", 0.5, 0.5, 0], ["Ag", "2g", 0, 0.5, 0.6235], ["Ga", "1c", 0.5, 0.5, 0.5], ["Ga", "1d", 0, 0, 0.5], ["Ga", "2g", 0, 0.5, 0.8676]], "relaxed_in": "r²SCAN", "starting_structure": "a calculated one from the Alexandria database"}, "ground_state": {"method": "r²SCAN", "program": "our DFT code", "energy_above_hull_meV_per_atom": 101, "magnetic_order": "none"}, "notes_on_the_results": {"notes": ["Within 1.5 eV of the Fermi level the density of states, per eV and atom and averaged over about 0.1 eV, is highest (0.74) at −0.30 eV. It stays above half of that from −1.23 to +1.08 eV. Within 1.5 eV of the Fermi level it is lowest (0.24) at +1.45 eV."]}, "run_times": {"this_property": ["Our DFT code, r²SCAN single point with density of states, 2 runs (10 atoms, 256 k-points, 1,176-point k-mesh for the density of states): 38 to 49 s each on 16 vCPUs (AMD EPYC).", "Of these, the runs added for the analysis of the shells (methods run: r²SCAN) used 10 vCPU-minutes.", "Of these, the runs added for the analysis of the Fermi level (methods run: r²SCAN) used 13 vCPU-minutes.", "A calculation may also rest on runs that weren't added for it."]}}